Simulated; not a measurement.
{"formula": "RbAuO2", "space_group": "Cmcm", "property": "refractive index and optical absorption", "method": {"name": "r²SCAN by independent particles, moved to HSE06's gap, without excitons, local fields, phonons or spin–orbit coupling", "program": "dft", "known_error": "In our tests on 54 crystals with direct gaps over 1.2 eV, it missed the refractive index measured below the gap by 3% on average, while Abbe numbers were about a quarter too high, and absorption near the edge was often only half the measured."}, "notes": ["If p, d or f levels of Au form a band edge, spin–orbit coupling mixes them, which can brighten a weak or forbidden transition, though not one that parity forbids, and can shrink the spread between polarisations.", "If this gap lies between the filled and the empty d levels of Au, excitations within that shell can absorb light far below it.", "The onsets share the error of HSE06's gap. In our one test on a compound with trivalent Cu, Ag or Au, the mixed-valent AgO, HSE06's gap was a few tenths of an eV narrower than the measured one, though it often overstates other metals' gaps between d levels.", "Coordinates of k are in the reciprocal axes of the conventional cell.", "The remaining notes are on the crystal's structure and ground state.", "In our tests on compounds of Rh, Ir, Pd, Pt or Au with oxygen or a halogen, the gap in r²SCAN was typically 30 to 50% narrower than HSE06's, which may itself be too wide."], "structure": {"cell": {"a": 4.674, "b": 12.279, "c": 6.034}, "sites": [["Rb", "4c", 0, 0.2, 0.25], ["Au", "4c", 0, 0.4975, 0.25], ["O", "8f", 0, 0.3921, -0.0048]], "relaxed_in": "r²SCAN", "starting_structure": "a measured one from the Crystallography Open Database"}, "values": {"refractive_index_at_long_wavelengths": 1.86, "electronic_permittivity": 3.45, "refractive_index_at_589_nm": 1.91, "refractive_index_at_589_nm_by_polarisation": {"along a": 1.62, "along b": 1.95, "along c": 2.12}, "birefringence_at_long_wavelengths": 0.444, "birefringence_at_589_nm": 0.498, "abbe_number": 24, "onset_of_direct_absorption_at_1_per_μm_eV": 4.37, "onset_above_band_gap_eV": 1.09, "onset_of_direct_absorption_at_10_per_μm_eV": 4.63, "direct_absorption_at_589_nm_per_μm": 0, "efficiency_of_an_ideal_solar_cell_0.5_μm_thick_by_direct_absorption_percent": 0.1}, "ground_state": {"method": "r²SCAN", "program": "dft", "energy_above_hull_meV_per_atom": 0, "magnetic_order": "none"}, "notes_on_the_results": {"notes": ["Every transition is moved up by 1.42 eV, which makes the least direct gap 3.75 eV, as in HSE06. The band gap in HSE06 is 3.29 eV, and without phonons nothing is absorbed between the two.", "The transition across r²SCAN's least direct gap, at a point near k = (0.44, 0, 0), is forbidden or nearly so: its Kane energy 2|p|²/m is under 0.01 eV. The first transition at that point whose mean Kane energy is 1 eV or more lies 2.71 eV higher.", "Direct absorption that is under 1 per μm, but can still matter in a thick piece, begins at the least direct gap of 3.75 eV.", "Some polarisation reaches 1 per μm at 4.33 eV, and at 6.22 eV all of them do, a spread of 1.89 eV. By axis, it is first reached at 6.22 eV along a, 4.40 eV along b and 4.33 eV along c.", "Up to 11 eV, the mean ε₂, smoothed, has peaks of 1.8 at 4.8 eV, 7.3 at 5.8 eV, 4.8 at 7.0 eV and 2.9 at 9.3 eV.", "In hindsight, the test on AgO probably shows no error of HSE06's."]}, "run_times": {"this_property": ["HSE06 single point with band energies (8 atoms, 48 k-points, bands at 4 k-points): 12 s on 16 vCPUs (AMD EPYC).", "r²SCAN single point with independent-particle optics, 2 runs (8 atoms, 96 k-points): 9 s (1 k-point for the optics, 14 empty bands) and 1.9 min (34 empty bands) on 4 vCPUs (AMD EPYC).", "Together these used 11 vCPU-minutes."]}}